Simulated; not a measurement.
{"formula": "C18H20O8P2Pb", "space_group": "C2", "property": "band gap under pressure", "method": {"name": "r²SCAN+rVV10, from cells of slightly less and more volume with the shape and atoms relaxed, at 0 K", "program": "dft", "known_error": "In our tests of r²SCAN on nine mostly stiff crystals without moments, the gap's dE/d ln V was on average 1.0 eV from the measured one and its dE/dP 7 meV per GPa, though a soft crystal's error per GPa can be many times that."}, "notes": ["Its molecules, chains or layers are only weakly bound to one another, so the modulus, and any slope per GPa, is rough.", "The slopes leave out spin–orbit coupling, which can change them.", "The remaining notes are on the crystal's structure and ground state.", "The gap in r²SCAN+rVV10 is typically 20 to 30% too narrow, by our tests."], "values": {"gap_slope_with_pressure_meV_per_GPa": -105, "gap_slope_with_log_volume_eV": 2.02, "least_direct_gap_slope_with_log_volume_eV": 1.59, "hydrostatic_bulk_modulus_GPa": 19.2}, "structure": {"cell": {"a": 22.373, "b": 8.445, "c": 5.094, "beta": 99.48}, "sites": [["Pb", "2a", 0, 0.0107, 0], ["H", "4c", 0.0296, 0.6281, 0.3354], ["H", "4c", 0.055, 0.4945, 0.7915], ["H", "4c", 0.0841, 0.1065, 0.5621], ["H", "4c", 0.1053, 0.6154, 0.2972], ["H", "4c", 0.1308, 0.4837, 0.7545], ["H", "4c", 0.1527, 0.3311, 0.1583], ["H", "4c", 0.1788, 0.6815, 0.0515], ["H", "4c", 0.1798, 0.9749, 0.3634], ["H", "4c", 0.2089, 0.4839, 0.5423], ["H", "4c", 0.2094, 0.1824, 0.8635], ["C", "4c", 0.0727, 0.3282, 0.5088], ["C", "4c", 0.0756, 0.6244, 0.4471], ["C", "4c", 0.0848, 0.4864, 0.6414], ["C", "4c", 0.1717, 0.826, 0.6988], ["C", "4c", 0.2034, 0.745, 0.918], ["C", "4c", 0.204, 0.9115, 0.5335], ["C", "4c", 0.2018, 0.3313, 0.1986], ["C", "4c", 0.2331, 0.4153, 0.4134], ["C", "4c", 0.2337, 0.2463, 0.0324], ["P", "4c", 0.0904, 0.8119, 0.6152], ["O", "4c", 0.0468, 0.3102, 0.2803], ["O", "4c", 0.0622, 0.8104, 0.8672], ["O", "4c", 0.0692, 0.9472, 0.4236], ["O", "4c", 0.0931, 0.2089, 0.667]], "relaxed_in": "r²SCAN+rVV10", "starting_structure": "a measured one from the Crystallography Open Database"}, "ground_state": {"method": "r²SCAN+rVV10", "program": "dft", "energy_above_hull_meV_per_atom": 160, "band_gap_eV": 4.36, "band_gap_with_spin_orbit_eV": 4.34, "magnetic_order": "none"}, "notes_on_the_results": {"notes": ["With 2% less and more volume (steps of 0.02 in ln V), and the shape and atoms relaxed, the pressure changes by +0.41 and −0.35 GPa, which is a bulk modulus of 19.2 GPa. Each 1% of volume changes a by 0.33%, b by 0.13% and c by 0.57%, and the angles too.", "The r²SCAN+rVV10 gap changes by −42 meV when squeezed and by +39 meV when stretched, so dE/d ln V is 2.02 eV and dE/dP is −105.1 meV per GPa.", "The least direct gap changes by −32 meV when squeezed and by +31 meV when stretched, so its dE/d ln V is 1.59 eV and its dE/dP is −82.8 meV per GPa."]}, "run_times": {"this_property": ["r²SCAN+rVV10 relaxation in a fixed cell, 9 runs (49 atoms, 96 k-points): from 28 s (1 step) to 1.7 min (9 steps) on 16 vCPUs (AMD EPYC), summing to 10 min.", "r²SCAN+rVV10 single point with band energies, 3 runs (49 atoms, 25 k-points, bands at 31 k-points): 17 to 19 s each on 16 vCPUs (AMD EPYC), summing to 54 s.", "Together these used 3.0 vCPU-hours."]}}